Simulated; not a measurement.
{"material": "amorphous SiO₂/largely crystalline HfO₂ with an oxide layer of 75% P and 25% Al", "family": "dipole layers between amorphous silica and largely crystalline hafnia", "design": {"dopant": "P", "codopant": "Al", "share": 25}, "added_cations_1e14_per_cm2": {"Al": 1.81, "P": 5.44}, "method": "Learned potentials made this structure. NEP89 quenched the two films, and PET-MAD relaxed them, and then, with every mass set to 25 u, melted the middle of the stack at 5000 K, held it at 3200 K for 4.5 ps, cooled it to 1400 K in 9 ps and then to 100 K, and relaxed it. r²SCAN at 500 eV (PAW, Γ point, dipole correction) then relaxed it for up to 12 steps, towards 0.12 eV/Å. Atoms tagged 0 stayed where the potentials put them, and those tagged 2 moved as one body. The undoped stacks' and crystalline oxides' values were calculated beforehand in the DFT code, with the same PAW files. A threshold shift is the vacuum step of a blank, which is the same stack with a layer of HfO₂, less this stack's. In trials with P alone, no chain of bonds joined the silica to the hafnia in 3 of 16 cells. The shift of such a cell is that of two separate faces with the oxide between them, and not of a bonded gate stack.", "check_against_measurements": "This method missed its check: for six elements, differences between mean shifts were 0.32 V off, where 0.25 was allowed and predicting no change gives 0.44. That supports a large change's direction, and not its size. The other quantities are unchecked. Measured with Al alone, in other stacks: +40 mV for each 10¹⁴/cm² (Suarez-Segovia et al., IEEE Electron Device Letters), and +0.12 V for 0.56 nm of its oxide (Zheng et al., IEEE Transactions on Electron Devices, 2022). No measured shift was compared for P.", "limits": "There is no silicon channel, gate metal or fixed charge, and the layer was put at the interface by hand. The potentials have no explicit long-range electrostatics. PET-MAD's energies favour large dipoles more than r²SCAN's do, so it probably exaggerates differences between layers. The slab's free faces can set its gap. The melt's height is fixed by an assumed volume for each oxide, which the added thickness mostly repeats.", "note": "This is one small glass. Its step scatters from glass to glass by 0.6 to 1.2 V, depending on the layer, so only the mean of many is a prediction. A state's shares are as the DFT code divides it among the atoms, and another division would give other shares.", "zero_of_the_shifts": "The blank only adds HfO₂ to HfO₂, which should shift nothing, yet its vacuum step lies 0.26 ± 0.05 V from that of the stack with no layer, for an unknown cause. So the zero of these shifts is unsure by about that much, and those from the blank were mostly more negative than the measured ones.", "threshold_shift_of_all_cells_V": {"mean": -0.291, "standard_error": 0.093, "cells": 126, "mean_from_the_stack_with_no_layer": -0.027}, "r2SCAN": {"vacuum_step_hafnia_less_silica_eV": -2.019, "slab_gap_eV": 4.377, "highest_filled_state_shares": {"O": 0.95, "Si": 0.0, "Hf": 0.05, "P": 0.0, "Al": 0.0}, "lowest_empty_state_shares": {"O": 0.39, "Si": 0.0, "Hf": 0.6, "P": 0.0, "Al": 0.0}, "threshold_shift_V": 0.729, "largest_force_left_eV_per_angstrom": 0.146, "dopants": {"Al": {"effective_coordination_number": 4.05, "oxygen_bond_angstrom": 1.784, "share_of_its_oxygens_on_Si": 0.12, "share_of_its_oxygens_on_Hf": 0.5}, "P": {"effective_coordination_number": 3.96, "oxygen_bond_angstrom": 1.535, "share_of_its_oxygens_on_Si": 0.0, "share_of_its_oxygens_on_Hf": 0.83}}, "Si_O_Si_bridges": 47, "oxygens_on_one_Si": 2, "O_O_bonds": 0}, "structure_from_the_learned_potentials": {"cell_angstrom": [10.5, 10.5, 30.0], "elements": "O Si O Si O O O Si Si Si Si O O O O O O O Si O O O O O O O O Si Si O O O Si Si Si Si O O O O O Si O Si Si O O Si O O O Si Si Si O O Si O O O O O O O O O O Si Si O O Si O O O Hf Hf O O O O Hf Hf O O Hf O O O Hf Hf O Hf O O O O O O Hf Hf Hf O Hf Hf O O O O O O O O O Hf Hf Hf O O O O Hf Hf O O O Hf O O Hf O Hf Hf O Hf O O O O Hf O O O O O O O O O O O P Al O O O P Al O O O O P P O P O P O O", "tags": "00011100100010000111001100100010110000110000111000011111110011111011111012211122112222122111112111222211121111111112222122222211112121212212222211111111111111111111111111", "positions_angstrom": [[5.39, 8.342, 5.848], [2.246, 3.444, 5.932], [2.34, 6.485, 7.916], [2.308, 9.037, 11.558], [8.786, 4.9, 10.672], [6.178, 9.258, 12.611], [1.194, 2.421, 5.214], [0.856, 8.887, 6.431], [7.375, 4.366, 10.022], [4.861, 2.137, 6.547], [2.404, 6.354, 6.287], [0.125, 1.775, 7.54], [9.726, 9.357, 10.289], [1.341, 10.381, 5.993], [5.27, 7.155, 8.164], [6.27, 3.005, 6.559], [5.158, 4.375, 8.407], [4.49, 2.406, 10.747], [1.666, 1.432, 11.189], [5.328, 6.656, 12.606], [3.773, 2.955, 5.64], [7.704, 4.504, 8.442], [8.698, 10.065, 12.613], [3.411, 5.02, 11.948], [3.962, 6.274, 5.918], [1.108, 8.76, 8.028], [2.318, 8.095, 10.226], [6.443, 4.4, 7.411], [5.823, 9.786, 6.462], [7.312, 9.922, 5.873], [7.354, 10.384, 10.398], [1.628, 7.661, 5.692], [5.06, 5.144, 12.023], [5.209, 2.211, 12.264], [0.986, 2.712, 8.52], [5.941, 8.342, 9.019], [6.418, 5.698, 6.419], [5.719, 9.681, 8.091], [2.595, 0.107, 11.268], [0.824, 8.998, 12.274], [4.353, 1.982, 8.098], [0.433, 1.247, 6.036], [5.031, 0.62, 5.988], [8.786, 10.09, 6.426], [10.091, 9.957, 11.764], [5.197, 8.32, 10.442], [3.563, 8.578, 12.498], [1.553, 7.498, 8.93], [9.752, 8.802, 6.163], [9.444, 0.815, 5.574], [1.853, 4.984, 5.597], [1.971, 4.307, 12.365], [10.355, 5.142, 10.168], [5.092, 8.171, 12.054], [0.17, 0.97, 11.652], [2.079, 2.702, 12.079], [7.2, 10.403, 12.02], [6.711, 2.84, 9.868], [0.121, 3.906, 9.167], [8.699, 10.322, 8.041], [7.562, 8.169, 9.154], [6.134, 5.17, 10.762], [5.458, 3.749, 12.792], [0.266, 6.572, 9.475], [1.686, 1.837, 9.643], [2.088, 3.343, 7.531], [0.828, 4.987, 11.444], [8.377, 9.564, 9.423], [5.126, 2.872, 9.288], [8.406, 1.87, 16.237], [6.628, 1.381, 12.338], [5.295, 6.881, 6.562], [8.741, 7.478, 20.695], [7.818, 0.595, 24.781], [7.49, 9.345, 22.968], [5.326, 5.872, 20.557], [8.714, 0.861, 17.986], [3.573, 0.77, 20.34], [10.258, 0.6, 24.73], [4.961, 9.351, 22.772], [1.452, 4.42, 13.884], [3.849, 0.548, 15.014], [1.127, 4.095, 23.257], [2.567, 4.094, 24.783], [5.008, 7.599, 24.73], [8.963, 5.845, 24.357], [8.942, 4.175, 21.021], [7.818, 4.095, 24.786], [2.24, 2.345, 22.969], [9.571, 2.092, 20.794], [8.203, 7.531, 18.646], [2.068, 0.809, 17.335], [4.959, 3.593, 16.837], [5.284, 2.968, 18.66], [2.568, 0.594, 24.783], [8.77, 0.356, 21.018], [6.005, 0.67, 21.078], [0.815, 0.719, 21.16], [7.49, 2.346, 22.97], [3.712, 5.844, 24.358], [3.713, 9.343, 24.357], [6.377, 4.096, 23.258], [1.026, 3.988, 21.144], [10.112, 5.908, 20.601], [9.952, 9.264, 20.62], [2.24, 9.345, 22.968], [6.217, 4.005, 21.034], [7.019, 5.754, 19.357], [10.373, 1.62, 18.966], [3.604, 4.29, 20.798], [1.097, 9.48, 19.256], [8.132, 4.254, 16.829], [3.171, 4.573, 17.294], [3.288, 8.215, 20.425], [4.961, 2.268, 20.542], [1.126, 0.595, 23.258], [8.964, 2.345, 24.358], [10.258, 4.1, 24.727], [10.212, 2.352, 22.773], [10.356, 7.215, 18.898], [7.818, 7.595, 24.782], [1.128, 7.595, 23.255], [8.963, 9.345, 24.357], [2.567, 7.593, 24.781], [10.212, 9.354, 22.771], [10.211, 5.854, 22.772], [4.775, 9.437, 20.646], [5.94, 7.712, 21.046], [4.904, 9.545, 18.605], [1.869, 7.628, 19.179], [2.24, 5.844, 22.968], [1.787, 0.892, 19.354], [6.377, 7.595, 23.257], [4.004, 2.168, 15.95], [6.377, 0.594, 23.256], [7.999, 2.418, 19.29], [7.49, 5.844, 22.971], [10.259, 7.6, 24.728], [0.85, 7.539, 21.163], [3.713, 2.344, 24.359], [4.962, 2.351, 22.774], [5.008, 4.099, 24.73], [5.008, 0.596, 24.729], [4.961, 5.854, 22.773], [8.82, 6.573, 16.951], [10.264, 0.121, 16.625], [2.254, 2.954, 19.265], [9.446, 4.854, 18.722], [2.811, 7.138, 17.308], [0.773, 2.221, 15.665], [4.293, 1.318, 13.269], [2.21, 4.179, 20.138], [7.675, 4.107, 19.786], [6.513, 3.281, 15.385], [4.266, 6.166, 18.934], [6.703, 8.329, 17.445], [5.868, 9.618, 17.415], [0.316, 3.76, 14.996], [5.049, 9.793, 16.098], [6.756, 0.346, 17.576], [9.02, 3.604, 14.573], [1.701, 5.501, 19.523], [9.359, 5.183, 17.222], [1.044, 0.8, 16.172], [8.786, 9.458, 18.818], [8.002, 3.189, 15.638], [5.069, 5.77, 16.6], [3.802, 5.975, 17.45], [0.08, 4.82, 16.418], [1.869, 0.097, 15.037]]}, "structure_after_r2SCAN": {"cell_angstrom": [10.5, 10.5, 30.0], "elements": "O Si O Si O O O Si Si Si Si O O O O O O O Si O O O O O O O O Si Si O O O Si Si Si Si O O O O O Si O Si Si O O Si O O O Si Si Si O O Si O O O O O O O O O O Si Si O O Si O O O Hf Hf O O O O Hf Hf O O Hf O O O Hf Hf O Hf O O O O O O Hf Hf Hf O Hf Hf O O O O O O O O O Hf Hf Hf O O O O Hf Hf O O O Hf O O Hf O Hf Hf O Hf O O O O Hf O O O O O O O O O O O P Al O O O P Al O O O O P P O P O P O O", "tags": "00011100100010000111001100100010110000110000111000011111110011111011111012211122112222122111112111222211121111111112222122222211112121212212222211111111111111111111111111", "positions_angstrom": [[5.39, 8.342, 5.848], [2.246, 3.444, 5.932], [2.34, 6.485, 7.916], [2.314, 9.092, 11.555], [8.842, 4.897, 10.673], [6.175, 9.337, 12.596], [1.194, 2.421, 5.214], [0.856, 8.887, 6.431], [7.43, 4.406, 10.016], [4.861, 2.137, 6.547], [2.404, 6.354, 6.287], [0.125, 1.775, 7.54], [9.735, 9.422, 10.293], [1.341, 10.381, 5.993], [5.27, 7.155, 8.164], [6.27, 3.005, 6.559], [5.158, 4.375, 8.407], [4.499, 2.437, 10.734], [1.708, 1.513, 11.22], [5.37, 6.726, 12.593], [3.773, 2.955, 5.64], [7.704, 4.504, 8.442], [8.711, 10.138, 12.601], [3.583, 5.068, 11.549], [3.962, 6.274, 5.918], [1.108, 8.76, 8.028], [2.291, 8.133, 10.226], [6.443, 4.4, 7.411], [5.823, 9.786, 6.462], [7.312, 9.922, 5.873], [7.349, 10.412, 10.384], [1.628, 7.661, 5.692], [5.18, 5.27, 11.883], [5.312, 2.35, 12.2], [0.986, 2.712, 8.52], [5.941, 8.342, 9.019], [6.418, 5.698, 6.419], [5.719, 9.681, 8.091], [2.627, 0.172, 11.304], [0.833, 9.064, 12.277], [4.353, 1.982, 8.098], [0.433, 1.247, 6.036], [5.031, 0.62, 5.988], [8.786, 10.09, 6.426], [10.111, 10.031, 11.763], [5.198, 8.346, 10.436], [3.56, 8.586, 12.467], [1.553, 7.498, 8.93], [9.752, 8.802, 6.163], [9.444, 0.815, 5.574], [1.853, 4.984, 5.597], [2.178, 4.467, 12.175], [10.385, 5.162, 10.139], [5.097, 8.241, 12.05], [0.207, 1.041, 11.668], [2.115, 2.829, 12.074], [7.214, 10.459, 12.005], [6.704, 2.905, 9.92], [0.121, 3.906, 9.167], [8.699, 10.322, 8.041], [7.566, 8.183, 9.162], [6.259, 5.344, 10.663], [5.596, 3.896, 12.674], [0.247, 6.592, 9.433], [1.711, 1.879, 9.659], [2.088, 3.343, 7.531], [0.912, 5.061, 11.371], [8.378, 9.581, 9.43], [5.13, 2.891, 9.278], [9.01, 3.151, 16.415], [6.678, 1.456, 12.304], [5.295, 6.881, 6.562], [9.509, 8.616, 20.55], [8.56, 1.835, 24.598], [8.232, 10.585, 22.784], [5.932, 7.202, 20.36], [9.269, 2.007, 18.079], [4.29, 1.966, 20.159], [11.001, 1.84, 24.547], [5.703, 10.591, 22.588], [1.995, 4.931, 13.699], [4.128, 1.387, 15.212], [1.869, 5.335, 23.073], [3.309, 5.334, 24.6], [5.75, 8.84, 24.546], [9.706, 7.085, 24.173], [9.666, 5.443, 20.848], [8.56, 5.335, 24.602], [2.982, 3.585, 22.786], [10.328, 3.375, 20.618], [8.919, 8.635, 18.476], [2.689, 1.724, 17.121], [5.475, 4.63, 16.585], [5.886, 4.037, 18.408], [3.31, 1.834, 24.599], [9.548, 1.593, 20.669], [6.726, 1.837, 20.89], [1.586, 2.04, 20.983], [8.232, 3.586, 22.786], [4.454, 7.084, 24.174], [4.455, 10.583, 24.173], [7.119, 5.336, 23.075], [1.739, 5.167, 20.943], [10.884, 7.101, 20.427], [10.679, 10.378, 20.425], [2.982, 10.585, 22.785], [6.878, 5.27, 20.842], [7.683, 7.015, 19.221], [11.081, 2.877, 18.78], [4.296, 5.487, 20.633], [1.926, 10.665, 19.207], [8.688, 5.592, 16.562], [3.745, 5.728, 17.011], [4.191, 9.042, 20.296], [5.731, 3.461, 20.334], [1.868, 1.835, 23.074], [9.706, 3.586, 24.175], [11.001, 5.34, 24.544], [10.955, 3.592, 22.589], [11.128, 8.46, 18.752], [8.56, 8.835, 24.599], [1.87, 8.835, 23.071], [9.705, 10.585, 24.174], [3.31, 8.834, 24.598], [10.954, 10.594, 22.588], [10.953, 7.094, 22.588], [5.435, 10.609, 20.525], [6.731, 8.983, 20.878], [5.553, 10.637, 18.515], [2.646, 8.802, 18.998], [2.982, 7.084, 22.785], [2.484, 2.131, 19.184], [7.119, 8.835, 23.074], [4.554, 3.171, 15.741], [7.119, 1.834, 23.073], [8.622, 3.676, 19.25], [8.232, 7.084, 22.787], [11.001, 8.84, 24.544], [1.62, 8.75, 20.996], [4.455, 3.584, 24.175], [5.704, 3.591, 22.591], [5.75, 5.339, 24.546], [5.75, 1.837, 24.546], [5.703, 7.094, 22.59], [9.612, 7.836, 16.709], [10.713, 1.129, 16.712], [2.97, 4.167, 19.043], [10.046, 6.148, 18.5], [3.54, 8.309, 17.122], [1.25, 3.167, 15.697], [4.399, 1.621, 13.321], [2.933, 5.372, 19.944], [8.344, 5.394, 19.673], [7.104, 4.339, 15.274], [5.035, 7.157, 18.612], [7.338, 9.377, 17.361], [6.505, 10.658, 17.308], [0.836, 4.648, 14.911], [5.607, 10.764, 16.053], [7.398, 1.385, 17.432], [9.577, 4.551, 14.464], [2.418, 6.696, 19.338], [9.991, 6.397, 16.971], [1.459, 1.723, 16.113], [9.425, 10.546, 18.74], [8.576, 4.325, 15.589], [5.667, 6.851, 16.229], [4.478, 7.083, 17.16], [0.679, 5.879, 16.203], [2.116, 0.934, 14.96]]}, "run_times": ["melt and quench of 2 cells with the learned potential PET-MAD, 64 runs (170 atoms): 2,314 to 6,516 s each on 4 vCPUs (AMD EPYC, Intel Xeon).", "r²SCAN relaxation, 128 runs (170 atoms): 113 to 1,440 s each on 16 vCPUs (AMD EPYC, Intel Xeon).", "HSE06 single point, 3 runs (170 atoms): 576 to 967 s each on 16 vCPUs (AMD EPYC, Intel Xeon)."]}